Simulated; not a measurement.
{"formula": "UWB4", "space_group": "Cmmm", "property": "magnetic ground state among collinear orders", "method": {"name": "r²SCAN", "program": "dft", "known_error": "On compounds of Ce, Yb and the actinides in our tests, it told rightly whether a magnet has a net moment or is an antiferromagnet in 29 of 41, and gave moments to 30 of 43 that have no magnetic order."}, "notes": ["The moments are spins alone, and a site's is that within a sphere whose radius is about 0.4 of its atom's shortest bond.", "The values with spin–orbit coupling rest on a further run, with no atom moved and the spins started along c. All the others leave it out.", "A partly filled 5f shell has several states in r²SCAN, and a calculation can end in one that is up to 0.1 eV per atom above the lowest, with another gap and another ranking of the magnetic orders. In our tests, r²SCAN's volumes for metals with moments on uranium ran from 4% too small to 7% too large.", "The moments on uranium are the spins alone, without the orbital moment, which opposes the spin and is usually as large or larger. The real moments on uranium, and their order, may be quite different, and in many such metals they vanish.", "The fillings of the 5f orbitals in these states weren't compared, so some of the difference between them may not be a coupling of the spins.", "DFT can miss strong correlation in the 5f bands of uranium, so the real states at the Fermi level may be quite different.", "r²SCAN can give a metal moments that are too large, or that the real one lacks, and can choose the wrong order."], "caution": "Some of these results are doubtful; see the notes after them.", "structure": {"cell": {"a": 7.361, "b": 9.427, "c": 3.66}, "sites": [["U", "4i", 0, 0.2001, 0], ["W", "4g", 0.3216, 0, 0], ["B", "4h", 0.1208, 0, 0.5], ["B", "4j", 0, 0.4065, 0.5], ["B", "8q", 0.2249, 0.3415, 0.5]], "relaxed_in": "r²SCAN", "starting_structure": "a calculated one from the Materials Project"}, "values": {"magnetic_order": "antiferromagnetic", "kind_of_order_is_decided_in_this_method": true, "net_moment_μB_per_formula_unit": 0.0, "site_moments_μB": {"U": [1.58, -1.58]}, "with_spin_orbit": {"sizes_of_spin_moments_μB": {"U": 1.32}}, "without_it_on_the_same_k_points": {"sizes_of_spin_moments_μB": {"U": 1.58}}, "list_of_orders": [{"order": "the ground state's order (spins opposed in all of the U–U pairs at 3.66 Å, all at 3.76 Å and all at 3.80 Å)", "energy_meV_per_magnetic_atom": -25}, {"order": "spins opposed in all of the U–U pairs at 3.66 Å, all at 3.76 Å and half at 3.80 Å", "energy_meV_per_magnetic_atom": -23}, {"order": "spins opposed in all of the U–U pairs at 3.66 Å, none at 3.76 Å and all at 3.80 Å", "energy_meV_per_magnetic_atom": -21}, {"order": "parallel spins", "energy_meV_per_magnetic_atom": 0}]}, "ground_state": {"method": "r²SCAN", "program": "dft", "energy_above_hull_meV_per_atom": 0}, "notes_on_the_results": {"notes": ["By their coarse meshes of k-points, the list's energies can be several meV off.", "Spins are opposed in all of the U–U pairs at 3.66 Å and in all at 3.77 Å.", "This is the lowest state found from 13 collinear starts. The list's distances and energies, per U, are from rougher runs with fewer k-points, on the structure relaxed from parallel spins. With the two compared states relaxed and with the full k-points, this state lies 25 meV per U below parallel spins. The list leaves out further states, from +4.4 up."]}}